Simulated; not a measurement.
{"formula": "Ca2LaFe2GaO8", "space_group": "Pm", "property": "electric field gradients and quadrupole couplings", "method": {"name": "r²SCAN+U (U = 2.5 eV on Fe)", "program": "dft", "known_error": "In our tests on 74 crystals, none a known magnet or with a U, 83 quadrupole couplings lay typically 10% from the measured ones, but small ones can be far off, and in four salts with nearly degenerate d orbitals Fe's Mössbauer splittings were mostly 1.6 to 3 times too large."}, "notes": ["The gradients are for atoms at rest. Vzz is the tensor's principal value of largest size. A coupling is the size of eQVzz/h, for the isotope's tabulated quadrupole moment Q (Stone, IAEA, INDC(NDS)-0833, 2021). A site's number counts its element's sites in the structure's order.", "The gradients are those of the magnetic state, whose order, uneven filling of the orbitals or slight distortion can give a site a gradient or an asymmetry that the structure's symmetry forbids. Where it makes a site's atoms differ, the largest is given. An NQR line leaves out the hyperfine field of that order, which would split it.", "The remaining notes are on the crystal's structure and ground state.", "In our tests on oxides, the gap in r²SCAN with a U missed measured ones by 0.5 eV on average, and was about as often too wide as too narrow.", "r²SCAN+U can choose the wrong magnetic order, or give one to a crystal that really has none."], "values": {"sites": {"Ca1": {"Vzz_1e21_V_per_m2": 2.93, "asymmetry": 0.68, "isotope": "43Ca", "quadrupole_coupling_size_MHz": 2.89, "highest_NQR_line_MHz": 0.59}, "Ca2": {"Vzz_1e21_V_per_m2": 3.03, "asymmetry": 0.73, "isotope": "43Ca", "quadrupole_coupling_size_MHz": 2.99, "highest_NQR_line_MHz": 0.604}, "La1": {"Vzz_1e21_V_per_m2": -9.33, "asymmetry": 0.04, "isotope": "139La", "quadrupole_coupling_size_MHz": 46.5, "highest_NQR_line_MHz": 9.95}, "La2": {"Vzz_1e21_V_per_m2": -10.3, "asymmetry": 0.01, "isotope": "139La", "quadrupole_coupling_size_MHz": 51.3, "highest_NQR_line_MHz": 11.0}, "Fe1": {"Vzz_1e21_V_per_m2": -6.79, "asymmetry": 0.25}, "Fe2": {"Vzz_1e21_V_per_m2": -6.68, "asymmetry": 0.33}, "Fe3": {"Vzz_1e21_V_per_m2": 2.39, "asymmetry": 0.45}, "Ga": {"Vzz_1e21_V_per_m2": 4.27, "asymmetry": 0.19, "Vzz_axis": "towards a neighbouring O", "isotope": "69Ga", "quadrupole_coupling_size_MHz": 17.7, "highest_NQR_line_MHz": 8.89}, "O1": {"Vzz_1e21_V_per_m2": 4.29, "asymmetry": 0.31, "isotope": "17O", "quadrupole_coupling_size_MHz": 2.66, "highest_NQR_line_MHz": 0.782}, "O2": {"Vzz_1e21_V_per_m2": 5.14, "asymmetry": 0.24, "isotope": "17O", "quadrupole_coupling_size_MHz": 3.18, "highest_NQR_line_MHz": 0.944}, "O3": {"Vzz_1e21_V_per_m2": 4.51, "asymmetry": 0.66, "isotope": "17O", "quadrupole_coupling_size_MHz": 2.79, "highest_NQR_line_MHz": 0.781}, "O4": {"Vzz_1e21_V_per_m2": 4.55, "asymmetry": 0.65, "isotope": "17O", "quadrupole_coupling_size_MHz": 2.82, "highest_NQR_line_MHz": 0.79}, "O5": {"Vzz_1e21_V_per_m2": 4.46, "asymmetry": 0.33, "isotope": "17O", "quadrupole_coupling_size_MHz": 2.76, "highest_NQR_line_MHz": 0.812}, "O6": {"Vzz_1e21_V_per_m2": 5.4, "asymmetry": 0.2, "isotope": "17O", "quadrupole_coupling_size_MHz": 3.34, "highest_NQR_line_MHz": 0.995}, "O7": {"Vzz_1e21_V_per_m2": 4.74, "asymmetry": 0.1, "isotope": "17O", "quadrupole_coupling_size_MHz": 2.93, "highest_NQR_line_MHz": 0.878}, "O8": {"Vzz_1e21_V_per_m2": 4.78, "asymmetry": 0.31, "isotope": "17O", "quadrupole_coupling_size_MHz": 2.96, "highest_NQR_line_MHz": 0.872}, "O9": {"Vzz_1e21_V_per_m2": 5.34, "asymmetry": 0.2, "isotope": "17O", "quadrupole_coupling_size_MHz": 3.31, "highest_NQR_line_MHz": 0.984}, "O10": {"Vzz_1e21_V_per_m2": 4.76, "asymmetry": 0.06, "isotope": "17O", "quadrupole_coupling_size_MHz": 2.95, "highest_NQR_line_MHz": 0.883}}}, "structure": {"cell": {"a": 5.479, "b": 11.224, "c": 5.566, "beta": 90.05}, "sites": [["Ca", "2c", 0, 0.3144, 0], ["Ca", "2c", 0.5004, 0.3147, 0.455], ["La", "1a", 0.0538, 0, 0.9831], ["La", "1a", 0.5524, 0, 0.4699], ["Fe", "1b", 0.4763, 0.5, 0.9132], ["Fe", "1b", 0.9761, 0.5, 0.5423], ["Fe", "2c", 0.03, 0.177, 0.4871], ["Ga", "2c", 0.5304, 0.1757, 0.9699], ["O", "1a", 0.0254, 0, 0.5451], ["O", "1a", 0.5231, 0, 0.9033], ["O", "1b", 0.1323, 0.5, 0.8503], ["O", "1b", 0.6317, 0.5, 0.6048], ["O", "2c", 0.063, 0.3574, 0.4005], ["O", "2c", 0.2563, 0.2006, 0.7576], ["O", "2c", 0.3053, 0.1497, 0.2449], ["O", "2c", 0.5632, 0.3563, 0.0548], ["O", "2c", 0.7522, 0.2001, 0.7021], ["O", "2c", 0.801, 0.1494, 0.2027]], "relaxed_in": "r²SCAN+U (U = 2.5 eV on Fe)", "starting_structure": "a calculated one from the Materials Project"}, "ground_state": {"method": "r²SCAN+U", "program": "dft", "energy_above_hull_meV_per_atom": 23, "magnetic_order": "antiferromagnetic"}, "notes_on_the_results": {"notes": ["By Löwdin's projections, Ga's p orbital along the axis of Vzz holds 0.46 electrons, and the two across it 0.47 each on average. These counts move charge from anions to cations, so they compare only between sites with like neighbours, and to about 0.03 electron. In our tests an imbalance of under 0.2 electron followed the gradient poorly."]}, "run_times": {"this_property": ["r²SCAN+U single point with electric field gradients (56 atoms, 64 k-points, spin-polarised): 3.1 min on 16 vCPUs (AMD EPYC).", "r²SCAN+U single point (56 atoms, 64 k-points, spin-polarised): 3.5 min on 16 vCPUs (AMD EPYC).", "Together these used 1.8 vCPU-hours."]}}